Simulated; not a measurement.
{"material": "amorphous Ba₀.₆Ta₀.₄O₁.₆ on monolayer MoSe₂", "family": "amorphous insulators on monolayer channels", "design": {"channel": "MoSe2", "host": "Ba", "guest": "Ta", "share": 0.4, "nitrogen": 0}, "what": "one cell of amorphous Ba₀.₆Ta₀.₄O₁.₆", "formula": "Ba21Ta14O56", "method": "Quenched from the melt with the learned potential PET-MAD, which also gave the vibrations, and relaxed with its cell in r²SCAN (our DFT code). The gap with vibrations is from one snapshot, so its difference from the gap at rest is noisy. A gap is at Γ. It passes over one filled level for every 20 anions, and up to as many empty ones that are spread over fewer than ten atoms. The optical permittivity is from r²SCAN in VASP.", "check_against_measurements": {"summary": "This method failed its check, against 20 barriers for holes by photoemission on MoS₂ and WS₂ of one or more layers. A change of insulator was 1.31 eV off (root mean square), where 0.5 was allowed and predicting no change gives 1.28. The values were 1.0 eV off, and the worst, one each of TiO₂ and ZnO, 2.5 eV. Three changes of channel on silica were 0.95 eV off, against 0.57. Six conduction edges by internal photoemission were from 0.4 eV too low to 1.4 eV too high. These figures are from before hydrogen was tethered to the anions in the melt. The channel's gap, which the barrier for electrons subtracts, is unchecked, as are the density, the permittivity and the bonds.", "properties": {}}, "caveats": ["By our own rule, a cell is partly crystallised if its cations' strongest Bragg peak is over half a perfect crystal's. Glassy ones have 0.15 to 0.4 of it, and some lie between.", "The hybrid's gaps of these glasses can miss those of real films by about 2 eV either way. Silica's is 9.9 eV against a measured 8.9 (Afanas'ev and Stesmans, 2000)."], "quench_ps": 13.8, "partly_crystallised": false, "density_g_cm3": 5.916, "optical_permittivity_zz": 3.202, "gap_ev": {"r2scan": 3.696, "hse06": 4.601, "dielectric_dependent_pbe0": 5.856, "dielectric_dependent_pbe0_with_vibrations": 5.625}, "cations": {"Ba": {"anions_around": 6.095, "median_bond_angstrom": 2.724}, "Ta": {"anions_around": 5.0, "median_bond_angstrom": 1.9}}, "largest_force_left_ev_angstrom": 0.024, "structure_from_learned_potential": {"lattice_angstrom": [[12.159, 0.0, 0.0], [0.0, 12.159, 0.0], [0.0, 0.0, 12.159]], "sites_fractional": [["O", 0.3049, 0.2948, 0.5436], ["Ba", 0.5048, 0.5336, 0.296], ["O", 0.4261, 0.122, 0.2213], ["O", 0.7883, 0.7422, 0.5736], ["Ta", 0.5573, 0.3099, 0.9844], ["Ta", 0.1817, 0.1783, 0.8761], ["O", 0.4627, 0.8911, 0.2333], ["O", 0.5576, 0.9436, 0.7056], ["Ba", 0.6752, 0.9159, 0.5175], ["O", 0.7194, 0.7456, 0.1032], ["Ba", 0.0208, 0.4519, 0.9904], ["Ba", 0.986, 0.3607, 0.3699], ["O", 0.6507, 0.9546, 0.1066], ["O", 0.3861, 0.5838, 0.9417], ["Ta", 0.1306, 0.989, 0.0447], ["Ba", 0.8031, 0.8694, 0.9616], ["O", 0.4569, 0.7133, 0.7057], ["Ba", 0.8484, 0.1145, 0.1228], ["O", 0.8596, 0.0692, 0.9196], ["O", 0.6389, 0.4086, 0.9057], ["O", 0.648, 0.5791, 0.4412], ["O", 0.0938, 0.0344, 0.8864], ["Ba", 0.4787, 0.1846, 0.6903], ["O", 0.1841, 0.3475, 0.3138], ["O", 0.2717, 0.0001, 0.3787], ["Ta", 0.9494, 0.0688, 0.7989], ["Ba", 0.6075, 0.2389, 0.3964], ["O", 0.2316, 0.9396, 0.1489], ["O", 0.1948, 0.9044, 0.6751], ["Ta", 0.9101, 0.1406, 0.5456], ["O", 0.406, 0.3523, 0.3314], ["Ba", 0.2811, 0.2609, 0.1643], ["Ba", 0.8804, 0.6577, 0.7799], ["O", 0.0591, 0.7206, 0.6757], ["Ba", 0.6014, 0.605, 0.9862], ["O", 0.4424, 0.8427, 0.9093], ["O", 0.9946, 0.9084, 0.0887], ["Ba", 0.0699, 0.9594, 0.3105], ["O", 0.8476, 0.3133, 0.0299], ["O", 0.5073, 0.0421, 0.4335], ["O", 0.9116, 0.2914, 0.5645], ["O", 0.1522, 0.8261, 0.9784], ["Ta", 0.4119, 0.0093, 0.3195], ["Ta", 0.616, 0.8245, 0.1883], ["O", 0.2122, 0.3211, 0.9408], ["O", 0.0689, 0.1079, 0.1224], ["O", 0.8406, 0.1275, 0.7025], ["O", 0.7936, 0.2791, 0.2703], ["O", 0.0355, 0.2131, 0.812], ["Ta", 0.0543, 0.7403, 0.0771], ["O", 0.6363, 0.2688, 0.1073], ["Ta", 0.7717, 0.5996, 0.5272], ["Ba", 0.4626, 0.0271, 0.0246], ["O", 0.0184, 0.1358, 0.4335], ["O", 0.6654, 0.7572, 0.837], ["O", 0.0369, 0.8624, 0.4953], ["O", 0.5338, 0.1852, 0.9016], ["O", 0.9334, 0.6829, 0.0043], ["O", 0.1416, 0.4608, 0.4926], ["Ba", 0.8334, 0.6501, 0.2477], ["Ba", 0.331, 0.7503, 0.0917], ["O", 0.9, 0.5636, 0.4481], ["O", 0.1521, 0.6232, 0.0709], ["Ta", 0.0517, 0.8732, 0.6468], ["Ba", 0.5033, 0.4988, 0.6188], ["Ba", 0.0969, 0.3961, 0.6836], ["Ba", 0.2498, 0.7238, 0.8007], ["O", 0.9426, 0.4705, 0.8039], ["Ba", 0.2106, 0.1016, 0.5517], ["O", 0.9062, 0.4631, 0.1885], ["O", 0.4197, 0.3732, 0.0267], ["O", 0.2077, 0.5128, 0.8258], ["Ta", 0.7818, 0.3772, 0.1528], ["O", 0.7863, 0.0903, 0.4731], ["O", 0.2575, 0.0982, 0.99], ["Ta", 0.2829, 0.3949, 0.4284], ["O", 0.4124, 0.394, 0.7897], ["O", 0.5179, 0.7003, 0.1617], ["O", 0.678, 0.4935, 0.1595], ["O", 0.0196, 0.0489, 0.6357], ["O", 0.0356, 0.7409, 0.2334], ["Ba", 0.1013, 0.6545, 0.4484], ["O", 0.942, 0.9076, 0.7698], ["Ba", 0.7863, 0.3379, 0.7536], ["O", 0.5893, 0.3107, 0.5868], ["O", 0.7441, 0.5266, 0.6572], ["Ta", 0.5323, 0.817, 0.7858], ["O", 0.2653, 0.1704, 0.7553], ["O", 0.3532, 0.5341, 0.4512], ["Ta", 0.3269, 0.4489, 0.8986], ["O", 0.6864, 0.8177, 0.321]]}, "structure_after_r2scan": {"lattice_angstrom": [[11.907, -0.518, 0.139], [-0.518, 12.334, -0.343], [0.139, -0.343, 12.098]], "sites_fractional": [["O", 0.2784, 0.3532, 0.5417], ["Ba", 0.4909, 0.5538, 0.2915], ["O", 0.4343, 0.1322, 0.2613], ["O", 0.7389, 0.7218, 0.5715], ["Ta", 0.5542, 0.3118, 0.9763], ["Ta", 0.1919, 0.19, 0.8761], ["O", 0.469, 0.8994, 0.239], ["O", 0.5746, 0.9177, 0.7093], ["Ba", 0.687, 0.909, 0.5188], ["O", 0.7247, 0.7516, 0.1062], ["Ba", 0.0089, 0.4381, 0.9851], ["Ba", 0.9527, 0.3714, 0.3669], ["O", 0.666, 0.9596, 0.1185], ["O", 0.3723, 0.5755, 0.9916], ["Ta", 0.1459, 0.9978, 0.0374], ["Ba", 0.8091, 0.8707, 0.958], ["O", 0.4504, 0.6888, 0.7202], ["Ba", 0.8507, 0.118, 0.1325], ["O", 0.8576, 0.0702, 0.9168], ["O", 0.6875, 0.4026, 0.9595], ["O", 0.6064, 0.5174, 0.4589], ["O", 0.0979, 0.0464, 0.8852], ["Ba", 0.4906, 0.1109, 0.6924], ["O", 0.1564, 0.3638, 0.297], ["O", 0.2653, 0.9881, 0.3845], ["Ta", 0.9512, 0.0736, 0.796], ["Ba", 0.5726, 0.2733, 0.3926], ["O", 0.2555, 0.9666, 0.1367], ["O", 0.2215, 0.9356, 0.6636], ["Ta", 0.9355, 0.1318, 0.5391], ["O", 0.3848, 0.375, 0.3395], ["Ba", 0.2773, 0.2463, 0.1793], ["Ba", 0.8855, 0.649, 0.767], ["O", 0.0779, 0.7378, 0.6737], ["Ba", 0.6061, 0.5965, 0.9911], ["O", 0.453, 0.8389, 0.9173], ["O", 0.0023, 0.907, 0.0808], ["Ba", 0.0621, 0.9639, 0.3092], ["O", 0.8473, 0.2889, 0.0393], ["O", 0.5002, 0.039, 0.4606], ["O", 0.9056, 0.2777, 0.5569], ["O", 0.1628, 0.8428, 0.9669], ["Ta", 0.4133, 0.0074, 0.3367], ["Ta", 0.6202, 0.8273, 0.1913], ["O", 0.2094, 0.3321, 0.9538], ["O", 0.081, 0.106, 0.1291], ["O", 0.8457, 0.1126, 0.6908], ["O", 0.7638, 0.2888, 0.2632], ["O", 0.0435, 0.2185, 0.8158], ["Ta", 0.051, 0.748, 0.0526], ["O", 0.6039, 0.2556, 0.1044], ["Ta", 0.7384, 0.5782, 0.5256], ["Ba", 0.4834, 0.0415, 0.0461], ["O", 0.0587, 0.1522, 0.4389], ["O", 0.6692, 0.7405, 0.8416], ["O", 0.0431, 0.8673, 0.4973], ["O", 0.5442, 0.1851, 0.8875], ["O", 0.9179, 0.6914, 0.9888], ["O", 0.1077, 0.476, 0.4902], ["Ba", 0.8322, 0.6493, 0.2393], ["Ba", 0.3218, 0.7598, 0.1064], ["O", 0.868, 0.5647, 0.4358], ["O", 0.1402, 0.6352, 0.0057], ["Ta", 0.0744, 0.8883, 0.6467], ["Ba", 0.4656, 0.45, 0.6405], ["Ba", 0.0982, 0.3909, 0.6752], ["Ba", 0.2473, 0.7042, 0.8089], ["O", 0.9455, 0.4689, 0.7963], ["Ba", 0.2358, 0.1327, 0.5478], ["O", 0.8894, 0.466, 0.1728], ["O", 0.4142, 0.3563, 0.0415], ["O", 0.2747, 0.4835, 0.7928], ["Ta", 0.7581, 0.3723, 0.1385], ["O", 0.8414, 0.0468, 0.4454], ["O", 0.2721, 0.1148, 0.9814], ["Ta", 0.2475, 0.4282, 0.4118], ["O", 0.4856, 0.4168, 0.8545], ["O", 0.5115, 0.71, 0.1529], ["O", 0.6644, 0.4931, 0.1713], ["O", 0.0424, 0.0614, 0.6356], ["O", 0.0542, 0.7376, 0.2083], ["Ba", 0.1038, 0.6683, 0.4434], ["O", 0.9511, 0.9148, 0.7626], ["Ba", 0.7716, 0.3242, 0.739], ["O", 0.5671, 0.276, 0.6054], ["O", 0.7429, 0.5085, 0.6555], ["Ta", 0.5393, 0.7975, 0.7929], ["O", 0.286, 0.1992, 0.7572], ["O", 0.2953, 0.5763, 0.3926], ["Ta", 0.3437, 0.4434, 0.9197], ["O", 0.6772, 0.8042, 0.327]]}, "run_times": ["r²SCAN and HSE06 on the channel in our DFT code, 2 runs (3 to 12 atoms): 10 to 58 s each on 16 vCPUs (AMD EPYC).", "melt, quench and vibrations of the glass with PET-MAD, 6 runs (91 atoms): 1,327 to 1,896 s each on 4 vCPUs (AMD EPYC).", "r²SCAN relaxation of the glass in our DFT code, 6 runs (91 atoms): 195 to 1,430 s each on 16 vCPUs (AMD EPYC, Intel Xeon).", "levels of the glass in our DFT code, once with HSE06 and twice with dielectric-dependent PBE0, 6 runs (91 atoms): 225 to 419 s each on 16 vCPUs (AMD EPYC).", "melt and quench of the film with PET-MAD, 16 runs (129 atoms): 1,557 to 2,532 s each on 4 vCPUs (AMD EPYC).", "relaxation of the sheet on the film with PET-MAD and D3, 16 runs (165 atoms): 388 to 920 s each on 4 vCPUs (AMD EPYC).", "r²SCAN+rVV10 relaxation of the stack in our DFT code, 16 runs (165 atoms): 110 to 252 s each on 16 vCPUs (AMD EPYC, Intel Xeon)."]}